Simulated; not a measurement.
{"material": "amorphous SiO₂/largely crystalline HfO₂ with an oxide layer of 75% Nb and 25% Sc", "family": "dipole layers between amorphous silica and largely crystalline hafnia", "design": {"dopant": "Sc", "codopant": "Nb", "share": 75}, "added_cations_1e14_per_cm2": {"Nb": 5.44, "Sc": 1.81}, "method": "Learned potentials made this structure. NEP89 quenched the two films, and PET-MAD relaxed them, and then, with every mass set to 25 u, melted the middle of the stack at 5000 K, held it at 3200 K for 4.5 ps, cooled it to 1400 K in 9 ps and then to 100 K, and relaxed it. r²SCAN at 500 eV (PAW, Γ point, dipole correction) then relaxed it for up to 12 steps, towards 0.12 eV/Å. Atoms tagged 0 stayed where the potentials put them, and those tagged 2 moved as one body. The undoped stacks' and crystalline oxides' values were calculated beforehand in the DFT code, with the same PAW files. A threshold shift is the vacuum step of a blank, which is the same stack with a layer of HfO₂, less this stack's.", "check_against_measurements": "This method missed its check: for six elements, differences between mean shifts were 0.32 V off, where 0.25 was allowed and predicting no change gives 0.44. That supports a large change's direction, and not its size. The other quantities are unchecked. No measured shift was compared for Nb. Measured with Sc alone, in other stacks: −0.05 V for a whole film of its oxide, with fixed charge taken out (Adachi et al., ECS Transactions 11(4), 157, 2007).", "limits": "There is no silicon channel, gate metal or fixed charge, and the layer was put at the interface by hand. The potentials have no explicit long-range electrostatics. PET-MAD's energies favour large dipoles more than r²SCAN's do, so it probably exaggerates differences between layers. The slab's free faces can set its gap. The melt's height is fixed by an assumed volume for each oxide, which the added thickness mostly repeats.", "note": "This is one small glass. Its step scatters from glass to glass by 0.6 to 1.2 V, depending on the layer, so only the mean of many is a prediction. A state's shares are as the DFT code divides it among the atoms, and another division would give other shares.", "zero_of_the_shifts": "The blank only adds HfO₂ to HfO₂, which should shift nothing, yet its vacuum step lies 0.26 ± 0.05 V from that of the stack with no layer, for an unknown cause. So the zero of these shifts is unsure by about that much, and those from the blank were mostly more negative than the measured ones. This layer's mean shift is negative from the blank and positive from the stack with no layer, so the calculation doesn't show which way it moves a threshold.", "threshold_shift_of_all_cells_V": {"mean": -0.205, "standard_error": 0.066, "cells": 126, "mean_from_the_stack_with_no_layer": 0.056}, "r2SCAN": {"vacuum_step_hafnia_less_silica_eV": 1.05, "slab_gap_eV": 2.226, "highest_filled_state_shares": {"O": 0.95, "Si": 0.0, "Hf": 0.05, "Sc": 0.0, "Nb": 0.0}, "lowest_empty_state_shares": {"O": 0.55, "Si": 0.45, "Hf": 0.0, "Sc": 0.0, "Nb": 0.0}, "threshold_shift_V": -2.018, "largest_force_left_eV_per_angstrom": 0.587, "dopants": {"Nb": {"effective_coordination_number": 4.4, "oxygen_bond_angstrom": 1.903, "share_of_its_oxygens_on_Si": 0.21, "share_of_its_oxygens_on_Hf": 0.54}, "Sc": {"effective_coordination_number": 5.01, "oxygen_bond_angstrom": 2.108, "share_of_its_oxygens_on_Si": 0.27, "share_of_its_oxygens_on_Hf": 0.55}}, "Si_O_Si_bridges": 42, "oxygens_on_one_Si": 11, "O_O_bonds": 0}, "structure_from_the_learned_potentials": {"cell_angstrom": [10.5, 10.5, 30.0], "elements": "O O O Si O O Si O O Si Si Si O O Si Si O Si O Si O Si Si Si O O Si O Si O O O Si Si O O Si O O Si O O Si O O O O O O O O O O Si O Si Si O O Si O O O O O O O O Si O O O O Hf Hf O O O O O O O O Hf Hf O O Hf O O O Hf O O O O Hf Hf O O O O Hf O Hf O O O Hf O Hf Hf O O O O O Hf Hf Hf O O O Hf Hf O O Hf O Hf O O O Hf O Hf O O O O Hf O Hf O O O O O O O O O O Sc Nb O Nb O O Nb Nb Nb Sc O O Nb O O O O", "tags": "01101111001111000100001000001101110101111011110100001100111001111000101021211221222121121211111111222211122221221211122112212211122222112112221111111111111111111111111111", "positions_angstrom": [[9.99, 1.163, 5.58], [7.744, 3.142, 9.661], [9.907, 6.846, 14.691], [6.334, 0.602, 7.37], [10.081, 8.42, 9.575], [6.514, 4.582, 18.332], [8.638, 3.925, 13.446], [2.316, 0.071, 11.856], [8.33, 4.993, 8.073], [7.31, 4.896, 9.337], [10.487, 1.259, 9.181], [4.457, 8.802, 10.071], [6.399, 1.313, 10.916], [1.284, 4.659, 10.599], [10.016, 8.405, 7.961], [2.273, 7.023, 7.19], [2.165, 5.665, 6.292], [6.809, 7.376, 11.238], [5.89, 4.426, 8.656], [10.462, 2.546, 6.37], [2.137, 4.033, 8.362], [7.879, 7.685, 6.147], [4.78, 5.128, 11.877], [8.198, 4.75, 6.456], [9.816, 9.944, 7.46], [5.176, 10.099, 6.818], [4.969, 8.501, 7.04], [7.59, 0.715, 6.352], [5.248, 2.198, 11.698], [7.3, 6.254, 10.124], [8.616, 7.689, 7.585], [5.647, 3.781, 11.577], [0.311, 5.022, 11.856], [9.838, 7.869, 11.109], [2.608, 6.528, 8.715], [8.616, 3.644, 19.183], [9.007, 10.452, 6.135], [1.076, 5.268, 13.237], [3.768, 5.239, 10.591], [7.504, 1.5, 9.774], [3.781, 2.079, 10.877], [3.49, 7.952, 6.596], [2.15, 8.964, 12.109], [8.268, 8.068, 11.638], [9.142, 0.992, 9.962], [5.099, 1.624, 13.165], [8.546, 9.016, 5.383], [9.625, 3.911, 12.118], [6.987, 0.029, 8.735], [0.841, 7.789, 7.24], [8.214, 6.169, 5.613], [1.482, 3.083, 6.009], [3.211, 8.242, 11.044], [6.484, 9.323, 15.63], [6.249, 7.796, 6.302], [5.566, 3.624, 7.258], [2.478, 5.116, 9.594], [7.518, 0.093, 15.624], [1.453, 1.032, 9.694], [2.477, 4.132, 6.777], [10.492, 2.224, 7.952], [7.647, 2.688, 13.522], [5.861, 8.649, 10.887], [3.869, 10.291, 9.708], [4.091, 4.957, 13.33], [5.664, 2.043, 7.57], [4.088, 3.887, 6.629], [4.992, 8.235, 8.629], [2.893, 0.785, 10.54], [6.736, 4.058, 6.209], [10.038, 6.299, 11.221], [9.41, 3.754, 6.026], [3.566, 0.393, 22.603], [8.898, 0.538, 20.486], [2.154, 5.649, 23.088], [1.022, 4.021, 19.452], [2.54, 9.354, 20.98], [8.774, 2.151, 24.567], [8.776, 9.147, 24.569], [2.281, 5.561, 21.085], [1.038, 0.4, 22.802], [6.29, 3.901, 22.803], [0.716, 9.15, 24.614], [6.41, 3.87, 20.29], [10.07, 0.399, 24.195], [1.252, 6.609, 16.45], [3.127, 5.451, 18.688], [2.154, 9.149, 23.088], [4.799, 2.621, 20.152], [8.775, 5.651, 24.57], [2.542, 0.217, 18.806], [1.133, 5.896, 18.535], [7.444, 2.136, 20.996], [4.862, 5.213, 20.548], [2.826, 8.791, 16.507], [5.279, 10.443, 19.761], [3.643, 6.924, 20.396], [9.961, 3.918, 20.66], [8.818, 7.394, 22.61], [3.524, 9.147, 24.561], [8.818, 0.395, 22.612], [0.716, 2.15, 24.616], [1.136, 9.311, 19.466], [10.438, 8.032, 18.186], [0.628, 5.089, 15.211], [6.29, 0.402, 22.802], [3.565, 3.897, 22.605], [1.037, 3.899, 22.8], [4.818, 7.399, 24.189], [7.585, 7.336, 18.861], [7.406, 9.15, 23.095], [2.152, 2.15, 23.087], [7.513, 9.154, 20.903], [5.964, 2.15, 24.616], [5.053, 7.699, 19.223], [2.353, 4.136, 15.59], [10.157, 1.977, 20.782], [4.817, 0.398, 24.188], [10.07, 3.899, 24.194], [9.166, 0.751, 16.97], [2.377, 2.172, 21.007], [1.039, 7.399, 22.802], [6.291, 7.401, 22.804], [3.151, 3.892, 20.103], [4.818, 3.899, 24.189], [5.964, 5.649, 24.617], [7.417, 5.659, 16.264], [6.531, 9.19, 19.052], [2.07, 7.563, 19.268], [7.404, 2.151, 23.094], [3.523, 2.148, 24.558], [3.525, 5.651, 24.559], [0.718, 5.648, 24.614], [10.07, 7.399, 24.194], [10.011, 9.217, 20.605], [8.725, 7.317, 20.464], [3.567, 7.395, 22.603], [7.652, 5.546, 21.013], [7.867, 5.416, 13.476], [8.815, 3.898, 22.612], [7.405, 5.65, 23.096], [5.964, 9.152, 24.616], [3.664, 0.672, 20.502], [7.966, 2.484, 16.649], [2.532, 0.959, 15.858], [10.481, 9.922, 15.954], [5.756, 6.431, 12.052], [0.084, 0.41, 18.495], [5.117, 10.118, 15.099], [8.535, 8.071, 16.31], [9.979, 4.999, 17.214], [6.092, 8.674, 17.041], [10.189, 6.039, 20.082], [5.864, 6.48, 17.818], [7.99, 6.736, 14.866], [2.8, 2.783, 18.171], [10.385, 8.105, 16.343], [6.774, 8.153, 14.477], [5.269, 3.166, 15.562], [1.718, 1.526, 17.542], [3.208, 9.831, 15.205], [4.129, 4.552, 15.214], [6.384, 1.759, 14.689], [0.569, 8.582, 11.919], [0.114, 2.194, 16.795], [8.27, 4.148, 17.399], [2.548, 8.811, 13.665], [9.522, 3.989, 14.798], [8.014, 0.152, 18.583], [4.7, 5.978, 16.162]]}, "structure_after_r2SCAN": {"cell_angstrom": [10.5, 10.5, 30.0], "elements": "O O O Si O O Si O O Si Si Si O O Si Si O Si O Si O Si Si Si O O Si O Si O O O Si Si O O Si O O Si O O Si O O O O O O O O O O Si O Si Si O O Si O O O O O O O O Si O O O O Hf Hf O O O O O O O O Hf Hf O O Hf O O O Hf O O O O Hf Hf O O O O Hf O Hf O O O Hf O Hf Hf O O O O O Hf Hf Hf O O O Hf Hf O O Hf O Hf O O O Hf O Hf O O O O Hf O Hf O O O O O O O O O O Sc Nb O Nb O O Nb Nb Nb Sc O O Nb O O O O", "tags": "01101111001111000100001000001101110101111011110100001100111001111000101021211221222121121211111111222211122221221211122112212211122222112112221111111111111111111111111111", "positions_angstrom": [[9.99, 1.163, 5.58], [7.749, 3.15, 9.644], [9.996, 6.685, 14.415], [6.334, 0.602, 7.37], [10.095, 8.414, 9.568], [6.923, 4.201, 17.942], [8.65, 3.812, 13.291], [2.312, 0.031, 11.837], [8.33, 4.993, 8.073], [7.31, 4.896, 9.337], [10.505, 1.284, 9.211], [4.482, 8.795, 10.084], [6.38, 1.314, 10.882], [1.256, 4.585, 10.478], [10.016, 8.405, 7.961], [2.273, 7.023, 7.19], [2.165, 5.665, 6.292], [6.821, 7.357, 11.254], [5.89, 4.426, 8.656], [10.462, 2.546, 6.37], [2.137, 4.033, 8.362], [7.879, 7.685, 6.147], [4.771, 5.093, 11.876], [8.198, 4.75, 6.456], [9.816, 9.944, 7.46], [5.176, 10.099, 6.818], [4.969, 8.501, 7.04], [7.59, 0.715, 6.352], [5.237, 2.189, 11.686], [7.308, 6.256, 10.112], [8.616, 7.689, 7.585], [5.645, 3.768, 11.514], [0.32, 4.946, 11.738], [9.866, 7.821, 11.093], [2.608, 6.528, 8.715], [9.088, 3.299, 18.635], [9.007, 10.452, 6.135], [1.208, 5.169, 13.034], [3.74, 5.23, 10.601], [7.508, 1.512, 9.782], [3.765, 2.078, 10.854], [3.49, 7.952, 6.596], [2.174, 8.926, 12.12], [8.303, 8.027, 11.625], [9.14, 1.005, 9.954], [5.074, 1.58, 13.124], [8.546, 9.016, 5.383], [9.71, 3.787, 12.026], [6.987, 0.029, 8.735], [0.841, 7.789, 7.24], [8.214, 6.169, 5.613], [1.482, 3.083, 6.009], [3.243, 8.227, 11.046], [6.56, 9.18, 15.347], [6.249, 7.796, 6.302], [5.566, 3.624, 7.258], [2.487, 5.106, 9.58], [7.646, -0.098, 15.272], [1.467, 1.011, 9.678], [2.477, 4.132, 6.777], [10.492, 2.224, 7.952], [7.687, 2.559, 13.318], [5.894, 8.641, 10.88], [3.887, 10.277, 9.708], [4.113, 4.857, 13.323], [5.664, 2.043, 7.57], [4.088, 3.887, 6.629], [4.992, 8.235, 8.629], [2.907, 0.764, 10.547], [6.736, 4.058, 6.209], [10.044, 6.241, 11.134], [9.41, 3.754, 6.026], [3.997, 0.152, 22.154], [9.363, 0.327, 20.035], [2.584, 5.408, 22.639], [1.373, 3.626, 18.862], [3.022, 9.013, 20.473], [9.205, 1.91, 24.119], [9.207, 8.906, 24.12], [2.665, 5.312, 20.612], [1.469, 0.159, 22.354], [6.72, 3.66, 22.354], [1.147, 8.909, 24.166], [6.824, 3.614, 19.905], [10.501, 0.158, 23.746], [1.483, 6.578, 16.038], [3.495, 5.275, 18.231], [2.585, 8.908, 22.64], [5.232, 2.391, 19.868], [9.206, 5.41, 24.121], [2.746, 0.214, 18.504], [1.488, 5.595, 18.105], [7.925, 1.932, 20.538], [5.319, 5.058, 19.937], [2.896, 8.835, 16.515], [5.641, 10.312, 19.226], [3.85, 6.867, 19.994], [10.263, 3.662, 20.214], [9.248, 7.153, 22.162], [3.955, 8.906, 24.112], [9.249, 0.154, 22.163], [1.147, 1.909, 24.167], [1.494, 9.131, 19.005], [10.575, 7.936, 17.854], [0.748, 4.989, 14.99], [6.721, 0.161, 22.354], [3.996, 3.656, 22.156], [1.468, 3.658, 22.351], [5.248, 7.158, 23.741], [7.855, 7.036, 18.523], [7.837, 8.909, 22.647], [2.583, 1.909, 22.639], [7.956, 8.904, 20.464], [6.395, 1.909, 24.168], [5.343, 7.559, 18.955], [2.412, 4.072, 15.599], [10.595, 1.77, 20.46], [5.248, 0.157, 23.74], [10.501, 3.658, 23.745], [9.385, 0.587, 16.605], [2.793, 1.991, 20.57], [1.47, 7.158, 22.353], [6.722, 7.16, 22.356], [3.625, 3.704, 19.684], [5.248, 3.658, 23.74], [6.395, 5.408, 24.168], [7.633, 5.495, 16.043], [6.874, 8.959, 18.671], [2.271, 7.32, 18.825], [7.835, 1.91, 22.646], [3.954, 1.906, 24.11], [3.956, 5.41, 24.111], [1.148, 5.407, 24.166], [10.501, 7.158, 23.745], [10.484, 9.004, 20.246], [9.162, 7.09, 20.001], [3.998, 7.154, 22.155], [8.156, 5.243, 20.55], [7.922, 5.293, 13.226], [9.246, 3.657, 22.163], [7.836, 5.409, 22.648], [6.395, 8.911, 24.167], [4.073, 0.489, 20.084], [8.065, 2.211, 16.211], [2.548, 0.971, 15.816], [10.668, 9.779, 15.584], [5.729, 6.408, 12.004], [0.286, 0.322, 18.238], [5.165, 10.018, 14.968], [8.682, 7.958, 15.988], [10.252, 4.96, 16.877], [6.293, 8.476, 16.754], [10.622, 5.747, 19.664], [6.075, 6.082, 17.768], [8.068, 6.624, 14.666], [3.419, 2.641, 17.839], [10.546, 7.969, 16.013], [6.826, 8.006, 14.196], [5.38, 3.046, 15.472], [1.877, 1.715, 17.521], [3.236, 9.86, 15.192], [4.229, 4.419, 15.201], [6.511, 1.626, 14.614], [0.605, 8.512, 11.895], [0.204, 2.172, 16.571], [8.611, 3.864, 16.906], [2.563, 8.777, 13.672], [9.507, 3.891, 14.689], [8.314, -0.082, 18.179], [4.976, 5.846, 15.978]]}, "run_times": ["melt and quench of 2 cells with the learned potential PET-MAD, 64 runs (170 atoms): 2,147 to 6,907 s each on 4 vCPUs (AMD EPYC, Intel Xeon).", "r²SCAN relaxation, 126 runs (170 atoms): 148 to 974 s each on 16 vCPUs (AMD EPYC, Intel Xeon).", "HSE06 single point, 4 runs (170 atoms): 543 to 800 s each on 16 vCPUs (AMD EPYC, Intel Xeon)."]}